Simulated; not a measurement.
{"material": "amorphous Al₅₆Sr₂₇Si₁₇ oxide", "family": "amorphous high-κ oxides", "design": {"base": "Al", "second": "Si", "second_percent": 17, "third": "Sr", "third_percent": 27, "fourth": null, "fourth_percent": 0, "nitrogen": 0}, "nominal_atomic_percent": {"Al": 22.86, "O": 59.18, "Si": 6.94, "Sr": 11.02}, "method": "One cell of this glass, which learned potentials quenched from the melt and DFT then relaxed. One cell's values scatter about the glass's. Springs kept the hot anions from pairing. So fast a quench leaves more disorder than a real glass has, and the composition may really crystallise or unmix. VASP then calculated the cells in r²SCAN+rVV10 at one k-point, without spin. A cell counts as relaxed if no force is over 0.15 eV/Å. A learned potential proposes how the ions follow a strain or a field, and directions in which it slides are pinned. That can leave one cell's modulus a fifth too high. The moduli are Voigt's averages, an upper bound. Neighbours are counted within 1.32 times the cation's usual distance to its three nearest anions, and their means are over the cations. The mean bond length averages each kind of bond's median. The formation energy is from the elements' crystals and molecules, whose runs had their own cutoff and k-meshes, with no correction. The electrons' responses are plain r²SCAN's. The spectrum is of independent electrons on a finer mesh, with the empty bands raised by HSE06's shift. Tauc's line is fitted where α is 30,000 to 200,000 per cm, and no gap is given where it ends well below the cells' lowest transitions. The index is at 633 nm, from ε∞ in a finite field, with that spectrum's dispersion.", "check_against_measurements": {"summary": "Against measurements on dense films and bulk glasses of oxides and oxynitrides, this method's mean error, and its root-mean-square error in a change, were: density 1% low and 5% (45 cases); Young's modulus 18% low and 21% (29 cases); index 1% high and 3% (34 cases); dielectric constant κ 3% low and 37% (76 cases); Tauc gap 13% low and 23% (31 cases, and 1 with no value). Over amorphous materials of all sorts, they were 1% high and 2% for 50 bond lengths, and 1% high and 13% for 53 coordination numbers. No formation energy or thermal conductivity was compared.", "properties": {"density": {"bar": "met", "least_change_taken_as_resolved": "12%"}, "Young's modulus": {"bar": "missed, with an error in a change of 21% (23% among films), against a bar of 11% and 64% for predicting no change", "least_change_taken_as_resolved": "26%"}, "refractive index": {"bar": "missed, with an error in a change of 4.1% among films, against a bar of 3.5% and 19% for predicting no change", "least_change_taken_as_resolved": "7%"}, "dielectric constant κ": {"bar": "missed, with an error in a change of 37% (45% among films), against a bar of 15% and 90% for predicting no change", "least_change_taken_as_resolved": "57%"}, "Tauc gap": {"bar": "missed, with an error in a change of 23%, against a bar of 9% and 39% for predicting no change", "least_change_taken_as_resolved": "26%"}, "mean bond length": {"bar": "missed, with an error in a change of 2.7% among films, against a bar of 2% and 22% for predicting no change", "least_change_taken_as_resolved": "4%"}, "mean coordination number": {"bar": "missed, with an error in a change of 13% (15% among films), against a bar of 10% and 69% for predicting no change", "least_change_taken_as_resolved": "17%"}}}, "atoms_in_the_cell": {"Al": 24, "O": 61, "Si": 7, "Sr": 11}, "density_g_per_cm3": 3.299, "youngs_modulus_gpa": 76.317, "mean_coordination": 4.952, "mean_bond_length_angstrom": 2.082, "formation_energy_ev_per_atom": -3.225, "bulk_modulus_gpa": 57.232, "shear_modulus_gpa": 29.864, "failures": [], "structure_from_the_learned_potential": {"cubic_cell_side_angstrom": 11.19, "positions_angstrom": {"Al": [[5.277, 0.412, 7.88], [3.119, 3.118, 0.847], [7.645, 0.454, 8.851], [0.02, 2.866, 5.627], [2.747, 2.656, 3.771], [9.875, 9.423, 8.538], [4.832, 5.469, 1.973], [2.018, 0.426, 4.923], [9.264, 6.415, 8.275], [8.884, 2.647, 4.896], [4.851, 10.769, 5.472], [6.94, 9.028, 4.183], [10.379, 7.224, 11.065], [4.41, 2.934, 6.315], [2.851, 8.416, 5.143], [6.469, 3.674, 1.315], [2.684, 0.654, 10.084], [0.977, 9.359, 3.083], [8.752, 2.45, 10.898], [6.927, 4.588, 6.502], [0.309, 10.24, 11.173], [7.196, 9.024, 7.451], [8.217, 10.608, 0.395], [10.949, 1.305, 9.618]], "O": [[8.635, 8.053, 8.31], [9.894, 1.755, 6.027], [1.869, 7.774, 6.488], [6.701, 2.503, 2.556], [3.133, 10.15, 5.49], [5.745, 10.307, 4.062], [6.633, 1.618, 8.113], [7.281, 0.2, 1.634], [9.724, 10.071, 1.151], [10.836, 8.931, 7.024], [3.789, 6.261, 0.816], [1.879, 10.294, 10.203], [1.463, 1.782, 9.161], [2.091, 3.299, 2.241], [6.136, 10.871, 9.474], [0.764, 3.339, 7.154], [1.771, 0.916, 6.661], [4.746, 9.336, 11.176], [10.216, 3.822, 4.478], [3.683, 3.524, 4.886], [10.729, 11.008, 8.733], [10.073, 2.829, 9.834], [6.563, 5.383, 1.665], [8.196, 5.415, 7.366], [6.035, 8.321, 8.869], [0.623, 6.538, 0.55], [4.3, 5.868, 3.545], [2.793, 6.552, 9.511], [4.369, 7.653, 5.458], [10.778, 8.315, 2.923], [7.66, 8.722, 5.759], [5.694, 10.123, 6.936], [10.98, 6.431, 7.752], [7.372, 9.221, 10.952], [7.579, 3.673, 5.215], [9.542, 6.08, 9.993], [7.223, 3.301, 10.969], [1.202, 2.14, 4.526], [4.679, 3.744, 1.372], [1.238, 9.937, 1.483], [4.773, 1.184, 6.234], [9.118, 7.495, 1.147], [0.107, 0.796, 0.054], [10.935, 6.839, 5.152], [3.272, 2.984, 7.694], [6.219, 5.958, 5.604], [0.675, 10.663, 4.222], [2.213, 8.212, 3.55], [6.3, 7.535, 3.566], [3.219, 0.934, 3.652], [8.363, 10.397, 7.879], [3.396, 1.503, 0.243], [9.089, 2.156, 1.424], [5.132, 5.42, 9.898], [8.69, 1.236, 3.78], [8.496, 0.711, 10.366], [8.387, 9.235, 3.219], [5.476, 4.026, 7.22], [2.832, 4.17, 10.641], [10.686, 8.818, 10.196], [3.766, 0.461, 8.749]], "Si": [[5.294, 6.699, 4.51], [9.451, 8.744, 2.132], [3.642, 5.608, 10.498], [7.924, 1.495, 2.385], [1.87, 2.231, 7.606], [0.241, 7.437, 6.54], [5.946, 9.394, 10.131]], "Sr": [[1.812, 9.997, 7.836], [1.004, 6.07, 2.976], [8.686, 6.07, 4.689], [9.588, 10.576, 5.469], [7.235, 6.59, 10.851], [4.758, 11.184, 1.94], [5.196, 3.045, 9.447], [0.602, 4.788, 9.476], [2.567, 8.267, 0.214], [0.107, 1.428, 2.349], [4.532, 6.521, 7.698]]}}, "structure_relaxed_by_dft": {"cubic_cell_side_angstrom": 11.19, "positions_angstrom": {"Al": [[5.272, 0.403, 7.877], [3.123, 3.111, 0.844], [7.643, 0.46, 8.846], [0.027, 2.883, 5.634], [2.744, 2.652, 3.764], [9.871, 9.42, 8.547], [4.824, 5.469, 1.975], [2.014, 0.424, 4.926], [9.264, 6.41, 8.28], [8.898, 2.659, 4.89], [4.849, 10.76, 5.476], [6.943, 9.033, 4.183], [10.376, 7.221, 11.066], [4.424, 2.929, 6.312], [2.85, 8.416, 5.15], [6.477, 3.69, 1.317], [2.69, 0.646, 10.087], [0.965, 9.351, 3.093], [8.759, 2.459, 10.888], [6.933, 4.583, 6.497], [0.299, 10.245, 11.175], [7.198, 9.014, 7.45], [8.213, 10.621, 0.395], [10.957, 1.307, 9.613]], "O": [[8.635, 8.046, 8.313], [9.899, 1.775, 6.035], [1.875, 7.772, 6.497], [6.726, 2.536, 2.57], [3.13, 10.151, 5.487], [5.742, 10.306, 4.063], [6.626, 1.614, 8.099], [7.276, 0.219, 1.632], [9.726, 10.086, 1.15], [10.841, 8.934, 7.037], [3.777, 6.253, 0.817], [1.877, 10.291, 10.213], [1.476, 1.771, 9.166], [2.09, 3.295, 2.235], [6.131, 10.871, 9.463], [0.781, 3.341, 7.16], [1.772, 0.906, 6.662], [4.738, 9.323, 11.168], [10.226, 3.842, 4.484], [3.693, 3.509, 4.881], [10.725, 11.008, 8.735], [10.079, 2.826, 9.817], [6.555, 5.401, 1.662], [8.2, 5.413, 7.362], [6.032, 8.317, 8.861], [0.621, 6.54, 0.556], [4.296, 5.868, 3.551], [2.785, 6.554, 9.508], [4.373, 7.663, 5.462], [10.765, 8.312, 2.922], [7.666, 8.718, 5.756], [5.696, 10.116, 6.933], [10.98, 6.431, 7.758], [7.371, 9.233, 10.947], [7.581, 3.67, 5.211], [9.543, 6.071, 9.997], [7.228, 3.31, 10.971], [1.206, 2.143, 4.536], [4.683, 3.742, 1.366], [1.221, 9.937, 1.494], [4.775, 1.175, 6.228], [9.113, 7.503, 1.137], [0.108, 0.803, 0.052], [10.934, 6.852, 5.155], [3.291, 2.968, 7.694], [6.213, 5.953, 5.607], [0.667, 10.657, 4.233], [2.204, 8.208, 3.558], [6.307, 7.535, 3.572], [3.2, 0.926, 3.636], [8.36, 10.389, 7.89], [3.414, 1.496, 0.24], [9.102, 2.162, 1.412], [5.132, 5.425, 9.895], [8.714, 1.243, 3.774], [8.479, 0.723, 10.367], [8.374, 9.244, 3.205], [5.481, 4.027, 7.222], [2.841, 4.158, 10.632], [10.678, 8.817, 10.202], [3.759, 0.445, 8.744]], "Si": [[5.292, 6.702, 4.513], [9.444, 8.751, 2.125], [3.638, 5.606, 10.496], [7.935, 1.511, 2.381], [1.883, 2.222, 7.611], [0.244, 7.443, 6.549], [5.942, 9.394, 10.124]], "Sr": [[1.813, 9.993, 7.845], [0.988, 6.059, 2.975], [8.681, 6.1, 4.683], [9.596, 10.595, 5.494], [7.227, 6.604, 10.848], [4.755, 11.166, 1.938], [5.208, 3.047, 9.452], [0.605, 4.785, 9.474], [2.553, 8.259, 0.225], [0.108, 1.391, 2.355], [4.525, 6.496, 7.689]]}}, "run_times": ["melt and quench on the learned potential PET-MAD-S 1.6 (with VASP's single points, to correct its pressure), 6 runs (98 to 103 atoms): 4,747 to 7,604 s each on 4 vCPUs (AMD EPYC).", "r²SCAN+rVV10 relaxation in VASP, 6 runs (98 to 103 atoms): 386 to 1,007 s each on 16 vCPUs (AMD EPYC).", "r²SCAN response to a field in VASP, 4 runs (98 to 103 atoms): 1,317 to 1,961 s each on 16 vCPUs (AMD EPYC).", "r²SCAN+rVV10 force constants in VASP, 4 runs (98 to 103 atoms): 681 to 857 s each on 16 vCPUs (AMD EPYC).", "r²SCAN+rVV10 elastic constants in VASP, 5 runs (98 to 103 atoms): 716 to 1,153 s each on 16 vCPUs (AMD EPYC, Intel Xeon).", "HSE06 levels in VASP, 4 runs (98 to 103 atoms): 138 to 1,740 s each on 16 vCPUs (AMD EPYC).", "r²SCAN optical spectrum in VASP, 4 runs (98 to 103 atoms): 747 to 924 s each on 16 vCPUs (AMD EPYC)."]}